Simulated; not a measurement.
{"formula": "NaRhSeS", "space_group": "R3m", "property": "relaxed structure and formation energy", "method": {"name": "r²SCAN", "program": "dft", "known_error": "On compounds other than oxides and halides in our tests, it missed measured formation enthalpies by 0.06 eV per atom and volumes by 1.6% on average. Its competing phases and elements may have used any of our builds. Put on one zero, their energies agreed within 0.13 meV per atom in nine of ten, but about one magnetic run in fifty ended in another state."}, "notes": ["A learned potential took the relaxation's first steps, and DFT finished it. No distortion of lower symmetry was looked for, except any that an order of spins or orbitals brings, so the crystal may be unstable against one.", "The hull is built from a list of measured and predicted phases of these elements, in the same method. Most of those were relaxed by a learned potential and then loosely by DFT, which in a few left the potential's cell as it was.", "In our tests the cohesive energies of 22 transition metals missed by 0.4 eV per atom on average, and a compound carries its elements' errors in proportion.", "The formation energy is relative to bcc Na, fcc Rh, trigonal Se and orthorhombic S₈.", "Our list of phases has no other structure of this formula, so none was compared."], "structure": {"cell": {"a": 3.674, "c": 19.879}, "sites": [["Na", "3a", 0, 0, 0], ["Rh", "3a", 0, 0, 0.1572], ["Se", "3a", 0, 0, 0.5559], ["S", "3a", 0, 0, 0.764]], "relaxed_in": "r²SCAN", "before_relaxation": {"source": "a calculated one from the Alexandria database", "space_group": "R3m", "cell": {"a": 3.718, "c": 19.86}, "sites": [["Na", "3a", 0, 0, 0], ["Rh", "3a", 0, 0, 0.1571], ["Se", "3a", 0, 0, 0.5553], ["S", "3a", 0, 0, 0.7647]]}}, "values": {"formation_energy_eV_per_atom": -0.859, "energy_above_hull_meV_per_atom": 38, "cohesive_energy_eV_per_atom": 3.86, "band_gap_eV": 0.96, "gap_is_direct": false, "least_direct_gap_eV": 1.1, "density_g_per_cm3": 5.08, "volume_Å3_per_atom": 19.37, "magnetic_order": "none", "dimensions_of_bonding": 3, "is_polar": true, "nearest_neighbours_Å": {"Rh–S": 2.43, "Rh–Se": 2.49, "Na–S": 2.87}, "neighbours": {"Na": "3 S at 2.87 Å and 3 Se at 3.06 Å [NaS₃Se₃ trigonal prism]", "Rh": "3 S at 2.43 Å and 3 Se at 2.49 Å [RhS₃Se₃ octahedron, angles 83 to 98°]", "Se": "3 Rh at 2.49 Å and 3 Na at 3.06 Å", "S": "3 Rh at 2.43 Å and 3 Na at 2.87 Å"}, "shortest_distances_of_other_pairs_Å": {"Na–Rh": 3.13, "Na–Na": 3.67, "Rh–Rh": 3.67}, "lowest_mixture_of_other_formulas": [{"formula": "NaRhS2", "space_group": "P-3m1", "share_of_atoms": 0.5, "formation_energy_eV_per_atom": -0.941, "structure_is_from": "Alexandria"}, {"formula": "NaRhSe2", "space_group": "P-3m1", "share_of_atoms": 0.5, "formation_energy_eV_per_atom": -0.854, "structure_is_from": "Alexandria"}], "energy_above_that_mixture_meV_per_atom": 38}, "notes_on_the_results": {"notes": ["Through its 3 Se and 3 S, Na shares a face with 1 Rh, edges with 6 Na and 3 Rh, and corners with 9 Rh. Through its 3 Se and 3 S, Rh shares a face with 1 Na, edges with 3 Na and 6 Rh, and corners with 9 Na.", "No moments survive from a start with parallel spins.", "The band gap is indirect, from a point near k = (0.06, 0.11, 1.44) to a point near k = (0, 0.26, 0.97). At their nearest, the two edges' k-points lie 0.30 Å⁻¹ apart. The least direct gap lies at a point near k = (0, 0.24, 0.99). Here k is in the reciprocal axes of the conventional cell.", "At its size, the gap in r²SCAN is typically 20 to 40% too narrow, by our tests, and can be under half the real one."]}, "run_times": {"relaxation_and_ground_state": ["The learned potential PET-MAD, first guess at the structure, which DFT may not use (4 atoms): 16 s on 4 vCPUs (AMD EPYC).", "r²SCAN single point, 2 runs (4 atoms): 9 s (108 k-points, spin-polarised) and 10 s (500 k-points) on 4 vCPUs (Intel Xeon).", "r²SCAN relaxation (4 atoms, 108 k-points, 5 steps): 10 s on 4 vCPUs (Intel Xeon).", "r²SCAN single point with band energies, 2 runs (4 atoms, 108 k-points): 7 s (bands at 20 k-points) and 10 s (bands at 100 k-points) on 4 vCPUs (Intel Xeon).", "Together these used 4.1 vCPU-minutes."]}}